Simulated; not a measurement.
{"material": "amorphous Si₇₉N₁₆H₅ at 2.418 g/cm³", "nominal_atomic_percent": {"H": 5.0, "N": 16.0, "Si": 79.0}, "how_its_cells_were_made": "Learned potentials (NEPs) cooled 6 melts of about 105 atoms (starting temperature 2800 to 3200 K) at 6.5 to 390 K/ps, at the stated density. Of several coolings of each, the amorphous one of lowest energy was annealed by the learned potential PET-MAD. The amorphous ones were 6 from NEP89. VASP, in r²SCAN+rVV10 without spin, then relaxed each glass's atoms at 0 K. Springs hindered gas molecules from forming while it was hot. The density is an input. So fast a quench leaves far more dangling bonds than a real film has, and the composition may really crystallise or unmix.", "cell": "Number 6 of 6. One cell's values scatter about the glass's.", "atoms_in_the_cell": {"H": 5, "N": 17, "Si": 83}, "structure": {"method": "A learned potential's quench, last relaxed in r²SCAN+rVV10 by our DFT code.", "cubic_cell_side_angstrom": 12.091, "positions_angstrom": {"H": [[5.68, 0.45, 6.67], [10.19, 4.47, 6.5], [10.37, 2.98, 8.21], [7.65, 0.57, 8.42], [0.03, 2.91, 0.55]], "N": [[8.16, 1.03, 11.56], [4.77, 8.2, 7.92], [2.53, 7.05, 9.07], [8.37, 3.25, 9.78], [10.6, 1.71, 10.41], [4.79, 5.45, 9.04], [11.53, 11.22, 9.78], [0.48, 9.91, 0.27], [10.92, 4.62, 9.86], [6.32, 10.45, 8.18], [7.45, 5.87, 9.32], [10.39, 9.22, 10.46], [10.35, 11.59, 0.18], [9.11, 10.41, 8.07], [7.38, 10.78, 5.71], [4.62, 10.27, 5.86], [3.75, 6.07, 6.55]], "Si": [[5.1, 5.04, 6.08], [11.87, 0.81, 9.62], [7.2, 11.04, 3.97], [1.77, 1.26, 10.76], [11.25, 10.46, 11.33], [1.79, 9.42, 3.79], [0.89, 6.4, 11.98], [3.34, 2.48, 1.65], [0.35, 10.21, 2.05], [3.77, 2.33, 8.46], [2.79, 2.43, 6.21], [5.95, 11.07, 6.61], [1.52, 8.66, 11.63], [0.99, 11.68, 6.72], [9.88, 1.1, 11.85], [8.02, 7.42, 8.72], [7.48, 10.05, 0.73], [10.6, 10.0, 8.89], [6.1, 8.86, 8.82], [1.55, 7.1, 3.86], [7.49, 3.98, 0.85], [7.33, 2.73, 2.82], [8.49, 0.64, 3.0], [4.13, 11.15, 0.98], [2.17, 0.47, 4.96], [10.08, 3.14, 9.63], [6.84, 9.08, 2.85], [3.64, 10.85, 4.52], [5.22, 2.15, 10.71], [2.28, 0.57, 0.93], [5.6, 5.28, 0.31], [0.88, 0.35, 2.83], [11.45, 2.04, 3.34], [3.46, 0.14, 9.49], [8.91, 3.68, 6.5], [8.72, 7.73, 2.33], [0.33, 9.79, 5.65], [9.7, 5.75, 3.13], [5.93, 6.07, 10.22], [10.34, 9.45, 2.76], [9.53, 7.73, 10.52], [5.71, 8.3, 11.03], [11.91, 8.55, 7.58], [9.38, 1.37, 6.74], [8.14, 4.39, 4.35], [7.68, 4.29, 8.57], [6.87, 6.22, 5.11], [5.09, 11.97, 11.11], [8.58, 7.46, 6.45], [7.75, 11.23, 8.84], [3.36, 7.31, 5.35], [5.11, 2.05, 3.12], [0.35, 3.81, 4.52], [9.71, 4.76, 0.98], [2.3, 3.96, 3.17], [3.95, 6.68, 8.17], [4.36, 6.82, 1.67], [11.67, 1.32, 7.37], [3.85, 8.8, 0.37], [7.89, 7.88, 0.07], [11.62, 6.03, 4.56], [1.6, 5.72, 9.79], [5.13, 11.78, 3.06], [2.19, 5.93, 1.93], [10.77, 5.79, 11.21], [7.36, 11.6, 11.1], [5.41, 4.03, 8.16], [5.29, 7.48, 3.77], [10.06, 0.74, 4.65], [8.77, 9.9, 6.36], [3.99, 3.69, 11.9], [11.89, 5.11, 8.42], [1.59, 8.56, 9.22], [7.47, 2.54, 11.07], [0.68, 3.32, 6.83], [10.79, 2.7, 1.21], [9.34, 11.12, 1.55], [2.44, 10.53, 8.2], [2.49, 3.51, 10.11], [4.11, 3.53, 4.64], [10.84, 6.59, 6.77], [10.41, 10.5, 4.83], [3.76, 9.15, 6.84]]}}, "density": {"method": "It's an input.", "g_per_cm3": 2.42}, "pressure": {"method": "The static pressure at that density, in r²SCAN+rVV10 by our DFT code.", "known_error": "It was within 1.5 GPa of VASP's in 19 films. It depends on the quench, and isn't a prediction of a deposited film's stress.", "gpa": 0.3}, "thermal_conductivity": {"method": "Calculated by the harmonic theory of Allen and Feldman, in r²SCAN+rVV10 without spin, by our plane-wave PAW DFT code. That relaxed the cell's atoms again at its volume, to 0.003 eV/Å, and found its force constants by perturbation theory, at 500 eV and the k-point (¼, ¼, ¼). They were interpolated to 4×4×4 wavevectors. The long-ranged forces of the Born charges are left out in this cell, where the filled and empty levels at that k-point, which may be a defect's, lie within 0.5 eV, and the levels there are smeared by 0.05 eV. A mode's diffusivity sums its couplings to the others by the heat flux, and we gave that sum's delta function a Gaussian's standard deviation of 1.2 meV, which is four spacings of the lower half of the modes. The modes have Bose–Einstein statistics, and the structure is frozen at every temperature. Anharmonicity, the long free paths of sound waves, any electrons' heat and a film's interfaces are left out.", "known_error": "It failed its check, and can read far too low. For 17 films of silicon nitride, silicon and carbon at room temperature, it gave a median 0.7 of the measured value, and 0.4 to 1.0 for eight in ten. It told them apart no better than one constant does. Hydrogenated silicon came out at a third of the measured value, and a bulk diamond-like carbon at under a tenth. Three carbon films read 0.8 to 1.5 at room temperature, and 0.4 to 0.9 at 100 K.", "cautions": ["Some of these results are doubtful; see the notes after them."], "at_300_k_w_per_m_k": 0.809, "along_x_y_and_z_at_300_k_w_per_m_k": [0.738, 0.789, 0.901], "by_temperature_w_per_m_k": {"100 K": 0.458, "150 K": 0.62, "200 K": 0.716, "250 K": 0.773, "300 K": 0.809, "400 K": 0.85, "500 K": 0.871, "600 K": 0.883}, "notes_on_the_results": {"cautions": ["In this cell, halving or doubling the Gaussian changes the value at 300 K by 13%.", "In this cell, halving or doubling the Gaussian changes the value at 100 K by 22%."]}}, "run_times": ["r²SCAN+rVV10 relaxation, perturbation theory and Allen–Feldman sums in our DFT code (105 atoms): 748 s on 16 vCPUs (AMD EPYC)."]}